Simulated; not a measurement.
{"formula": "CaYIr4Ge4", "space_group": "P4/mmm", "property": "Mössbauer parameters", "of": {"nucleus": "193Ir"}, "method": {"name": "r²SCAN", "program": "dft", "known_error": "These runs use's own PAW data, which differ from the ground state's."}, "notes": ["Spin–orbit coupling is left out, which can move the gradients at and beside Ir. In our tests it moved some heavy elements' by next to nothing, and Bi's in Bi₂Se₃ by over half."], "values": {"sites": {"Ir": {"isomer_shift_mm_per_s": -0.71, "quadrupole_splitting_mm_per_s": 0.13, "Vzz_1e21_V_per_m2": 0.84, "asymmetry": 0.07, "Vzz_axis": "at right angles to c"}}}, "structure": {"cell": {"a": 4.148, "c": 10.292}, "sites": [["Ca", "1a", 0, 0, 0], ["Y", "1d", 0.5, 0.5, 0.5], ["Ir", "4i", 0, 0.5, 0.2536], ["Ge", "2g", 0, 0, 0.3785], ["Ge", "2h", 0.5, 0.5, 0.1242]], "relaxed_in": "r²SCAN", "starting_structure": "a calculated one, made by putting other elements into a structure from the Materials Project or the Crystallography Open Database and relaxing it with the learned potential PET-OMat"}, "ground_state": {"method": "r²SCAN", "program": "dft", "energy_above_hull_meV_per_atom": 9, "magnetic_order": "none"}, "notes_on_the_results": {"notes": ["The parameters are for atoms at rest. Velocities are for the γ ray of 73 keV. The splitting has the sign of eQVzz, for the ground level's tabulated quadrupole moment Q of +751 mb (Stone, IAEA, INDC(NDS)-0833, 2021).", "At Ir, a coarser mesh of k-points changes the quadrupole splitting by 0.03 mm/s.", "By Löwdin's projections in the DFT code, Ir's d orbitals hold 8.11 electrons, and dxy + dx²−y² − (dxz + dyz)/2 − dz² is +0.08, with z along the axis of Vzz. These counts move charge from anions to cations, so they compare only between sites with like neighbours, and to about 0.03 electron. A positive imbalance makes Vzz more positive, but uneven p orbitals, which aren't counted, often outweigh it.", "The isomer shift is against Ir metal, from the density at the nucleus by a straight line that is fitted to the measured shifts of 7 sites. So few sites make the known error itself unsure, and five of them are complex ions, which we calculated in salts of our own choice."]}, "run_times": {"this_property": ["r²SCAN single point with electric field gradients (10 atoms, 2,250 k-points): 67 s on 4 vCPUs (Intel Xeon).", "r²SCAN single point with electric field gradients on a coarser k-mesh as a check (10 atoms, 1,024 k-points): 50 s on 4 vCPUs (Intel Xeon).", "r²SCAN single point (10 atoms, 486 k-points): 25 s on 4 vCPUs (AMD EPYC).", "Together these used 9.5 vCPU-minutes."]}}